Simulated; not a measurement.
{"formula": "ZrVO4F", "space_group": "C2/m", "property": "refractive index and optical absorption", "method": {"name": "r²SCAN by independent particles, moved to HSE06's gap, without excitons, local fields, phonons or spin–orbit coupling", "program": "dft", "known_error": "In our tests on 54 crystals with direct gaps over 1.2 eV, it missed the refractive index measured below the gap by 3% on average, while Abbe numbers were about a quarter too high, and absorption near the edge was often only half the measured."}, "notes": ["The onsets share the error of HSE06's gap. In our tests on 35 oxides of early transition metals to which it gave over 4 eV, HSE06's gap was always wider than the measured one, mostly an edge of absorption, by 1.0 eV on average.", "Coordinates of k are in the reciprocal axes of the conventional cell.", "The remaining notes are on the crystal's structure and ground state.", "In our tests on thirteen oxides of pentavalent V, the gap in r²SCAN was from 13% narrower than the measured one to 30% wider, and more often wider."], "structure": {"cell": {"a": 9.01, "b": 6.784, "c": 6.507, "beta": 108.56}, "sites": [["Zr", "4i", 0.2148, 0, 0.1036], ["V", "4i", 0.3476, 0, 0.71], ["O", "4i", 0.252, 0, 0.4448], ["O", "4i", 0.4578, 0, 0.2356], ["O", "8j", 0.2061, 0.3087, 0.1509], ["F", "4i", 0.0165, 0, 0.8296]], "relaxed_in": "r²SCAN", "starting_structure": "a calculated one from the Alexandria database"}, "values": {"refractive_index_at_long_wavelengths": 2.02, "electronic_permittivity": 4.08, "refractive_index_at_589_nm": 2.08, "refractive_index_at_589_nm_by_polarisation": {"along b": 1.99, "at 4° from a": 2.09, "nearly perpendicular to the ab plane": 2.15}, "birefringence_at_long_wavelengths": 0.143, "birefringence_at_589_nm": 0.158, "abbe_number": 24, "onset_of_direct_absorption_at_1_per_μm_eV": 4.48, "onset_above_band_gap_eV": 0.3, "onset_of_direct_absorption_at_10_per_μm_eV": 4.83, "direct_absorption_at_589_nm_per_μm": 0, "efficiency_of_an_ideal_solar_cell_0.5_μm_thick_by_direct_absorption_percent": 0.0}, "ground_state": {"method": "r²SCAN", "program": "dft", "energy_above_hull_meV_per_atom": 0, "magnetic_order": "none"}, "notes_on_the_results": {"notes": ["Every transition is moved up by 1.14 eV, which makes the least direct gap 4.36 eV, as in HSE06. The band gap in HSE06 is 4.18 eV, and without phonons nothing is absorbed between the two.", "The transition across r²SCAN's least direct gap, at a point near k = (0.06, 0, −0.31), is weak: its Kane energy 2|p|²/m is 0.07 eV, as a mean over polarisations. The first transition at that point whose mean Kane energy is 1 eV or more lies 2.15 eV higher.", "Some polarisation reaches 1 per μm at 4.37 eV, and at 4.62 eV all of them do, a spread of 0.25 eV. The first polarisation lies along b and the last at 12° from c, 90° apart.", "Up to 11 eV, the mean ε₂, smoothed, has peaks of 6.0 at 6.6 eV and 5.1 at 8.6 eV."]}, "run_times": {"this_property": ["HSE06 single point with band energies (14 atoms, 30 k-points, bands at 6 k-points): 22 s on 16 vCPUs (AMD EPYC).", "r²SCAN single point with independent-particle optics, 2 runs (14 atoms, 105 k-points): 19 s (1 k-point for the optics, 43 empty bands) and 6.4 min (62 empty bands) on 4 vCPUs (AMD EPYC).", "Together these used 33 vCPU-minutes."]}}